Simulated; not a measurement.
{"formula": "K2CdMnBr6", "space_group": "P2_1/c", "property": "magnetic ground state among collinear orders", "method": {"name": "r²SCAN+U+rVV10 (U = 1.7 eV on Mn)", "program": "dft", "known_error": "On oxides and halides with a U in our tests, it told rightly whether a magnet has a net moment or is an antiferromagnet in 158 of 184, missed measured ordered moments by 0.3 μB on average, and gave an order to 10 of 11 that really have none. Its competing phases and elements may have used any of our builds. Put on one zero, their energies agreed within 0.13 meV per atom in nine of ten, but about one magnetic run in fifty ended in another state."}, "notes": ["The moments are spins alone, and a site's is that within a sphere whose radius is about 0.4 of its atom's shortest bond.", "In our tests on five chlorides and bromides, the gap in r²SCAN with a U was up to 1.5 eV too narrow."], "caution": "Some of these results are doubtful; see the notes after them.", "values": {"magnetic_order": "antiferromagnetic", "kind_of_order_is_decided_in_this_method": true, "net_moment_μB_per_formula_unit": 0.0, "site_moments_μB": {"Mn": [4.55, -4.55]}, "list_of_orders": [{"order": "the ground state's order (spins opposed in none of the Mn–Mn pairs at 7.26 Å and all at 7.45 Å)", "energy_meV_per_magnetic_atom": -5.0}, {"order": "spins opposed in all of the Mn–Mn pairs at 7.26 Å and half at 7.45 Å", "energy_meV_per_magnetic_atom": -4.7}, {"order": "spins opposed in none of the Mn–Mn pairs at 7.26 Å and half at 7.45 Å", "energy_meV_per_magnetic_atom": -3.6}, {"order": "parallel spins", "energy_meV_per_magnetic_atom": 0}]}, "structure": {"cell": {"a": 7.262, "b": 7.65, "c": 12.797, "beta": 124.61}, "sites": [["K", "4e", 0.2795, 0.0817, 0.7504], ["Cd", "2a", 0, 0, 0], ["Mn", "2d", 0.5, 0, 0.5], ["Br", "4e", 0.1604, 0.0111, 0.2539], ["Br", "4e", 0.2399, 0.6911, 0.0447], ["Br", "4e", 0.3577, 0.1991, 0.0449]], "relaxed_in": "r²SCAN+U+rVV10 (U = 1.7 eV on Mn)", "starting_structure": "a calculated one from the Alexandria database"}, "ground_state": {"method": "r²SCAN+U+rVV10", "program": "dft", "energy_above_hull_meV_per_atom": 25}, "notes_on_the_results": {"notes": ["By their coarse meshes of k-points, the list's energies can be several meV off.", "Spins are parallel out to 7.26 Å, and opposed in all of the Mn–Mn pairs at 7.45 Å and in none at 7.65 Å. The spins form alternating (001) layers, 5.3 Å apart. With its spins parallel, the net moment is 5.00 μB per formula unit, which counts the spin outside the spheres too.", "This is the lowest state found from six collinear starts. The list's distances and energies, per Mn, are from rougher runs with fewer k-points, on the structure relaxed from parallel spins. With the full k-points, and relaxed only where that promised a gain, this state lies 5.0 meV per Mn below parallel spins. Relaxing this order promised next to no gain, so its structure is the one to which the parallel start relaxed."]}}